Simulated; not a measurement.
{"title": "Cl• breaking the Ge–Si dimer bond of (*Ge)₂(*SiCl)GeCl, from the Ge side, on Si₀.₅Ge₀.₅(100)-(2×1), with one Cl on each dimer atom, at site 3", "sort": "a radical's attack on a dimer bond", "process": "chemical etching, by neutral molecules or atoms in a vacuum, with no ions, light or solvent", "equation": "(*Ge)₂(*SiCl)GeCl + Cl(g) → Ge52–Cl81–Si49, with the radical bridging the two atoms whose bond has parted, but nearer Si49 (2.16 Å) than Ge52 (2.48 Å)", "notation": "A star marks an atom that is bound to the rest of the solid, a dot a dangling bond, and (g) one molecule or atom in the gas.", "surface": "Si₀.₅Ge₀.₅(100)-(2×1), with one Cl on each dimer atom.", "molecules": ["Cl, chlorine atom"], "series": [{"series": "A radical breaks one of a surface atom's bonds (the surface: Si₀.₅Ge₀.₅(100)-(2×1), with one Cl on each dimer atom; the site: 3; the bond: to *SiCl (a dimer bond); the atom's end groups: Cl; the atom's bonds to the solid: 3; the atom that the radical attacks: the reacting one)", "what_changes": "the etchant", "here": "Cl"}, {"series": "A radical breaks one of a surface atom's bonds (the etchant: Cl; the surface: Si₀.₅Ge₀.₅(100)-(2×1), with one Cl on each dimer atom; the site: 3; the atom's end groups: Cl; the atom's bonds to the solid: 3; the atom that the radical attacks: the reacting one; the kind of bond: one to the solid)", "what_changes": "the bond", "here": "to *SiCl (a dimer bond)"}, {"series": "A radical breaks one of a surface atom's bonds (the etchant: Cl; the atom's end groups: Cl; the atom's bonds to the solid: 3; the atom that the radical attacks: the reacting one; the kind of bond: one to the solid)", "what_changes": "the surface and its site, and where an atom has unlike bonds the one that breaks", "here": "Si₀.₅Ge₀.₅(100)-(2×1), with one Cl on each dimer atom; site 3; (*Ge)₂(*SiCl)GeCl; bond to *SiCl (a dimer bond)"}, {"series": "A radical breaks one of a surface atom's bonds (the etchant: Cl; the surface: Si₀.₅Ge₀.₅(100)-(2×1), with one Cl on each dimer atom; the site: 3; the atom's end groups at first: Cl; the atom that the radical attacks: the reacting one; the kind of bond: one to the solid; the earlier steps' gas: Cl₂)", "what_changes": "the number of earlier steps on that atom, and where an atom has unlike bonds the one that breaks", "here": "0, (*Ge)₂(*SiCl)GeCl, bond to *SiCl (a dimer bond)"}, {"series": "A radical breaks one of a surface atom's bonds (the etchant: X; the surface: Si₀.₅Ge₀.₅(100)-(2×1), with one X on each dimer atom; the site: atom 52, (*Ge)₂(*SiX)GeX; the bond: to *SiX (a dimer bond); the atom's end groups: X; the atom's bonds to the solid: 3; the atom that the radical attacks: the reacting one)", "what_changes": "the halogen X", "here": "Cl"}], "method": {"slab": "The slab was cut from the bulk crystal, with 7 atomic layers and an H-capped back. The lowest 2 layers and their H are held. For this record DFT relaxed all but the 32 held atoms of the slab's 80 (Ge₂₈Si₂₈H₁₆Cl₈), in a periodic cell of 11.07 by 11.07 Å at 90° (1.22 nm²) that is 27.5 Å high.", "dft": "Plane-wave PAW DFT, with a cutoff of 510 eV (around which the plane waves fade out), a 2×2 mesh of k-points shifted from Γ by 0.5 and 0.5 of a step, Gaussian smearing of 0.01 eV and a dipole correction. Each gas is one molecule in a box, at the same cutoff. Structures were converged on r²SCAN+rVV10's own forces, to 0.03 eV/Å unless a doubt says otherwise, by our optimiser, in which a learned potential only chooses the next point. Each energy is then a single point with a search for lower electronic states, magnetic ones included. The values in HSE06-D3(BJ), rev-vdW-DF2 and RPBE are such single points on r²SCAN+rVV10's structures, and not those methods' own minima or saddles. RPBE has no dispersion term, so can put a state that dispersion binds, as it does a large adsorbed molecule, far too high.", "search": "Paths were searched with the potential PET-MAD (PET-MAD-S 1.6, learned from r²SCAN without spin), with D3(BJ) added. From 1 choice of reacting atoms it relaxed 95 poses with the bonds half made, tried to climb from 1 of them to saddles, and drove the bonds from 10 other starts, and found 6 paths, repeats included. 2 of the lowest paths were then tried in DFT. A path, or another reaction altogether, may exist. Beside those counts, a second search from 21 new starts, with another learned potential, offered DFT one further path. Paths that begin after some other reaction were refused. That was so for 4 of the first search's tries, so another reaction may come first. Products with no other broken bond were also sought from every side of the bond. DFT also relaxed an adsorbed form that an earlier search had met on this surface, for this step or another. That gave the adsorbed complex. In a further try DFT led the etchant to the bond along 5 open lines, which PET-MAD had helped to choose. On a line, one of the etchant's atoms was held near points 0.2 Å apart while the rest relaxed roughly, and was then let go. Saddles were sought freely from the humps of any line that ended as asked. Of 5 starts, 1 gave the step's new bonds with no other change, and 4 took the etchant to another atom or bond. That gave no whole path that could be used.", "zero_point_terms": "They are harmonic, from the vibrations of 10 atoms at and around the reacting bonds, with all the others held.", "warnings": "The optimiser's points go through the program's interface for dynamics, which can warn of a trajectory's energy whenever the search jumps to an unrelated structure. A real change of electronic state at a given structure shows against its single point, and is then listed as a doubt."}, "known_errors": ["For five abstractions of H from silanes and germane by H or Br atoms in the gas, whose measured activation energies are 0.03 to 0.22 eV, r²SCAN+rVV10 and HSE06-D3(BJ) gave no barrier, and CCSD(T) on r²SCAN+rVV10's paths was 67% too low, so all missed our mark. The highest step of one atom's removal didn't predict the measured activation energies of eight whole etches of Si and SiO₂, and missed our mark. Three of those, all by halogens or their atoms, had a stage for which no path to a stable product was found, and the other five were off by 0.8 eV on average (about 80%).", "In a random 44 steps with a whole barrier, a harder search from another seed moved that by a mean 0.04 eV (3%), and lowered no highest saddle by over 0.05 eV, but in two it found only a barrier 0.3 or 0.5 eV (5 or 48%) higher. Of eight with a partial or stray path, it lowered one by 1.05 eV (75% of those barriers' mean). Of 11 with no barrier, it gave a saddle in one. ", "Energies are electronic ones, extrapolated to no smearing, with no zero-point, thermal or entropy terms and no spin–orbit coupling. They hold for this slab and coverage, and the slab's size wasn't varied for this case.", "So the lack of a path doesn't show that this step is hard."], "doubts": ["Semilocal DFT spreads an unpaired electron too widely, which usually lowers a radical's barriers, and can remove them.", "Spin–orbit coupling is left out. It lowers a free halogen atom more than a bound one, so energies from the gas are too low, slightly for Cl and most for I.", "The alloy is one random arrangement, with each layer half Ge and every dimer Si–Ge, whereas Ge gathers at a real face.", "Some of these results are doubtful; see the notes after them."], "reacting_bonds": {"mechanism_searched": "The radical binds to the reacting Ge atom, and the bond parts. An attack on the bond's other atom is another step.", "where_the_product's_search_began": "directly", "bonds_to_form": ["Ge52–Cl81"], "bonds_to_break": ["Ge52–Si49"]}, "outcome": "No path for this step was found, so the barrier is unknown. The search ended thus: “The etchant had already reacted where the path began.” The product is the lowest that a separate search with the potential found, relaxed by DFT.", "values": [{"quantity": "barrier", "definition": "No path was found.", "eV": null}, {"quantity": "adsorption energy", "definition": "The energy of the adsorbed complex less that of the reactants apart. It's negative where the gas binds, before it reacts. Only places near the reacting sites were searched.", "eV": {"r²SCAN+rVV10": -0.32, "HSE06-D3(BJ)": -0.23, "rev-vdW-DF2": -0.44, "RPBE": -0.14}, "agreement": "The slab's 3 methods with dispersion agree on the sign, and span 0.21 eV, or 66% of r²SCAN+rVV10's value. RPBE, without dispersion, has the same sign as r²SCAN+rVV10.", "zero_point_term_to_add_eV": {"r²SCAN+rVV10": 0.01}}, {"quantity": "reaction energy", "definition": "The energy of the surface after the step less that of the reactants apart. It's negative where the step releases energy.", "eV": {"r²SCAN+rVV10": -1.53, "HSE06-D3(BJ)": -1.4, "rev-vdW-DF2": -1.59, "RPBE": -0.69}, "agreement": "The slab's 3 methods with dispersion agree on the sign, and span 0.19 eV, or 12% of r²SCAN+rVV10's value. RPBE, without dispersion, has the same sign as r²SCAN+rVV10.", "zero_point_term_to_add_eV": {"r²SCAN+rVV10": 0.03}}], "states": {"about": "All of these are r²SCAN+rVV10's, unless a key names another method. An atom's number is its place in the cell, and a bonded neighbour is any atom within about 1.3 times the sum of the covalent radii, which at a saddle can be a mere contact. Energies count from the surface before the step, with any arriving gas far away. Bader's charges are left out where their basins were doubtful, and on a slab with covalent bonds between like atoms, where their signs can mislead. Löwdin's are on another scale, and are too positive by the electrons that their orbitals miss, as their mean shows. Atoms' moments are Hirshfeld's. A slab's gap and edges are those of the whole thin slab at its k-points, surface states and underside included, so they aren't the material's own. Those points omit Γ, so they can overstate even the slab's gap, and serve only to compare states. The dipole is the whole cell's, and is positive where its positive end is on top.", "in_order": [{"state": "the surface before the step", "is": "a minimum", "lengths_Å": {"Ge52–Si49": 2.47}, "bonded_neighbours_Å": {"Si49": "Cl73 2.05, Si42 2.36, Ge41 2.39, Ge52 2.47", "Ge52": "Cl76 2.16, Ge44 2.44, Ge45 2.45, Si49 2.47"}, "loewdin_charges_e": {"Si49": 0.42, "Ge52": 0.29, "mean of all atoms": 0.04}, "gap_eV": {"r²SCAN+rVV10": 1.48, "HSE06-D3(BJ)": 1.89}, "band_edges_from_the_vacuum_eV": {"r²SCAN+rVV10": {"highest_filled": -6.31, "lowest_empty": -4.83}, "HSE06-D3(BJ)": {"highest_filled": -6.61, "lowest_empty": -4.71}}, "dipole_e_Å": -0.9}, {"state": "the arriving gas", "is": "an atom of Cl", "bonded_neighbours_Å": {"Cl81": "none"}, "loewdin_charges_e": {"Cl81": 0.01, "mean of all atoms": 0.01}, "moments_muB": {"molecule": 1.0, "Cl81": 1.0}}, {"state": "the adsorbed complex", "is": "a minimum off the path, the lowest that was found with the gas whole, which may lie at another site", "energy_eV": -0.32, "lengths_Å": {"Cl81–Cl76": 2.78, "Cl81–Cl77": 3.5}, "bonded_neighbours_Å": {"Cl76": "Ge52 2.18", "Cl77": "Si53 2.04", "Cl81": "none"}, "loewdin_charges_e": {"Cl76": -0.12, "Cl77": -0.14, "Cl81": -0.18, "mean of all atoms": 0.04}, "moments_muB": {"cell": 1.0, "Cl81": 0.76, "Cl76": 0.13}, "gap_eV": {"r²SCAN+rVV10": 0.25, "HSE06-D3(BJ)": 0.76}, "dipole_e_Å": -1.19}, {"state": "the surface after the step", "is": "a minimum", "energy_eV": -1.53, "lengths_Å": {"Ge52–Cl81": 2.48, "Ge52–Si49": 3.75}, "bonded_neighbours_Å": {"Si49": "Cl73 2.03, Cl81 2.16, Si42 2.32, Ge41 2.36", "Ge52": "Cl76 2.14, Cl81 2.48, Ge44 2.43, Ge45 2.45", "Cl81": "Si49 2.16, Ge52 2.48"}, "loewdin_charges_e": {"Si49": 0.64, "Ge52": 0.48, "Cl81": -0.07, "mean of all atoms": 0.04}, "gap_eV": {"r²SCAN+rVV10": 0.0, "HSE06-D3(BJ)": 0.0}, "dipole_e_Å": -0.73, "other_bonds_since_the_reactants": "Si49–Cl81 formed"}]}, "structures": {"about": "Positions in Å of the reacting groups and the atoms that hold them, with the vacuum along +z. The minima and saddles are r²SCAN+rVV10's. The slab is periodic in its plane, so two bonded atoms may be printed a cell apart.", "the surface before the step": "Ge41 4.22 4.10 13.93; Si42 6.97 6.85 13.85; Ge44 6.83 1.41 13.92; Ge45 9.65 4.23 13.86; Si49 6.04 5.09 15.12; Ge52 7.76 3.32 15.13; Cl73 5.55 5.62 17.04; Cl76 8.27 2.84 17.18", "the surface after the step": "Ge41 4.18 4.08 13.89; Si42 7.00 6.90 13.78; Ge44 6.74 1.30 13.87; Ge45 9.75 4.30 13.80; Si49 5.61 5.54 15.04; Ge52 8.22 2.84 15.03; Cl73 4.58 6.65 16.40; Cl76 9.01 2.08 16.87; Cl81 6.82 4.37 16.40"}, "notes_on_the_results": {"doubts": ["One of the adsorbed forms that were tried reacted as DFT relaxed it, by this step or another, so there may be a way with no barrier.", "In the surface after the step the total moment doesn't fit the number of electrons, since levels are partly filled over the k-points. That is no true spin state of one reacting site."]}, "run_times": ["search for the step's paths with the learned potential PET-MAD and D3(BJ), 2 runs (81 atoms): 386 to 544 s each on 16 vCPUs (AMD EPYC).", "starts for a second search with the learned potential PET-MAD and D3(BJ), 2 runs (81 atoms): 136 to 138 s each on 8 vCPUs (AMD EPYC).", "searches for saddles and their ends with a learned potential, and not DFT, 2 runs (81 atoms): 31 to 73 s each on one shared H100.", "single points on a second search's paths with the learned potential PET-MAD and D3(BJ), 2 runs (81 atoms): 26 to 29 s each on 4 vCPUs (AMD EPYC, Intel Xeon).", "r²SCAN+rVV10 relaxation, with the learned potential PET-MAD choosing the steps, 8 runs (80 to 81 atoms): 54 to 2,695 s each on 16 vCPUs (AMD EPYC, AMD EPYC 9755, Intel Xeon).", "r²SCAN+rVV10 single point, with a search for lower electronic states, 11 runs (80 to 81 atoms): 100 to 638 s each on 16 vCPUs (AMD EPYC, AMD EPYC 9755, Intel Xeon, Intel Xeon 6975P-C).", "r²SCAN+rVV10 relaxation of a molecule in the DFT code, with the learned potential PET-MAD choosing the steps (1 atoms): 75 s on 8 vCPUs (AMD EPYC).", "r²SCAN+rVV10 single point of a molecule in the DFT code, with a search for lower electronic states (1 atoms): 127 s on 8 vCPUs (AMD EPYC).", "r²SCAN+rVV10 search for saddles and their ends in the DFT code, with the learned potential PET-MAD choosing the steps, 3 runs (81 atoms): 2,236 to 9,762 s each on 16 vCPUs (AMD EPYC, Intel Xeon).", "search for the lowest product with the learned potential PET-MAD and D3(BJ) (81 atoms): 123 s on 16 vCPUs (Intel Xeon).", "rev-vdW-DF2 single point of a molecule in the DFT code, with a search for lower electronic states (1 atoms): 102 s on 8 vCPUs (AMD EPYC).", "RPBE single point of a molecule in the DFT code, with a search for lower electronic states (1 atoms): 35 s on 8 vCPUs (AMD EPYC).", "HSE06-D3(BJ) single point of a molecule in the DFT code, with a search for lower electronic states (1 atoms): 33 s on 8 vCPUs (AMD EPYC).", "rev-vdW-DF2 single point, with a search for lower electronic states, 3 runs (80 to 81 atoms): 73 to 259 s each on 16 vCPUs (AMD EPYC, AMD EPYC 9755).", "RPBE single point, with a search for lower electronic states, 3 runs (80 to 81 atoms): 45 to 168 s each on 16 vCPUs (AMD EPYC, AMD EPYC 9755).", "HSE06-D3(BJ) single point, with a search for lower electronic states (80 atoms): 18 s on one H200.", "HSE06-D3(BJ) single point, with a search for lower electronic states, 2 runs (81 atoms): 25 to 30 s each on one H100.", "r²SCAN+rVV10 force constants by finite differences in the DFT code, 8 runs (80 to 81 atoms): 757 to 2,813 s each on 16 vCPUs (AMD EPYC 9755, Intel Xeon 6975P-C).", "r²SCAN+rVV10 force constants by finite differences in the DFT code (1 atoms): 80 s on 8 vCPUs (AMD EPYC).", "rev-vdW-DF2 single points on 3 structures in the DFT code, with a search for lower electronic states (81 atoms): 250 s on 16 vCPUs (AMD EPYC).", "RPBE single points on 3 structures in the DFT code, with a search for lower electronic states (81 atoms): 448 s on 16 vCPUs (Intel Xeon).", "HSE06-D3(BJ) single points on 3 structures in the DFT code, with a search for lower electronic states (81 atoms): 82 s on one H100.", "single points of a molecule or a capped cluster in HSE06-D3(BJ), ωB97M-V, r²SCAN+rVV10, in a triple-zeta basis, in the DFT code, 2 runs (1 to 25 atoms): 4 to 60 s each on 8 vCPUs (AMD EPYC, AMD EPYC 9755).", "single points of a molecule or a capped cluster in HSE06-D3(BJ), ωB97M-V, r²SCAN+rVV10, in a triple-zeta basis, in the DFT code (26 atoms): 181 s on 16 vCPUs (AMD EPYC 9755).", "search for open lines to the bond with the learned potential PET-MAD and D3(BJ) (81 atoms): 604 s on 16 vCPUs (AMD EPYC).", "r²SCAN+rVV10 search for a direct attack in the DFT code, with the learned potential PET-MAD choosing the steps, 5 runs (81 atoms): 1,689 to 2,840 s each on 16 vCPUs (AMD EPYC, Intel Xeon).", "search for an intact product with the learned potential PET-MAD and D3(BJ) (81 atoms): 269 s on 16 vCPUs (AMD EPYC)."]}